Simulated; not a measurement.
{"formula": "Pt6TlSn", "space_group": "P4/mmm", "property": "orbital make-up of the electronic states", "method": {"name": "r²SCAN, with Löwdin's projections of the states", "program": "our DFT code", "known_error": "In our tests on 61 crystals, our DFT code and VASP agreed within 0.05 eV on a centre and 1 point on a share nine times in ten, but another choice of orbitals often changes a share by 10 to 60% of itself, and typically moves a centre by 0.1 eV, or by 0.3 for an early metal's d and 0.7 for a metal's p."}, "notes": ["Our DFT code projects the states on free atoms' orbitals, made orthogonal by Löwdin's method, and our own script averages over energy, so counts and shares are approximate.", "A shell's centre is the mean energy of the middle 80% of its filled states, over all its element's atoms, and its marks are the means around their 10% and 90% points. Its count includes its share of the bonds, so a formally empty shell has one too.", "Energies are from the Fermi level, and states are counted down to −12 eV, or −17 for Tl 6s, Tl 6p, Sn 5s and Sn 5p. A shell may have gaps between its marks, so its centre is a mean and needn't be a level. Weight in a distant band can pull a mark far out, and the centre too.", "Densities of states are of both spins, and are converged to about 5%, except beside narrow peaks and in dips. Those at the Fermi level are averaged over about 0.1 eV, so beside a steep edge they take in its tail.", "The rest of the states lies in shells that aren't named, such as most elements' outer s, or in no orbital, as between the atoms. Most metals' empty p shells aren't projected on, so their neighbours' counts and shares take in part of that weight.", "These states are calculated without spin–orbit coupling, which would split Pt 5d, Sn 5p and Tl 6p."], "values": {"filled_shells": {"Pt 5d": {"electrons_per_atom": 9.0, "centre_eV": -3.08, "lower_mark_eV": -5.5, "upper_mark_eV": -1.0}, "Tl 6s": {"electrons_per_atom": 1.4, "centre_eV": -6.89, "lower_mark_eV": -9.4, "upper_mark_eV": -0.7}, "Tl 6p": {"electrons_per_atom": 2.0, "centre_eV": -4.48, "lower_mark_eV": -7.6, "upper_mark_eV": -1.6}, "Sn 5s": {"electrons_per_atom": 1.4, "centre_eV": -7.92, "lower_mark_eV": -10.6, "upper_mark_eV": -0.7}, "Sn 5p": {"electrons_per_atom": 2.4, "centre_eV": -5.22, "lower_mark_eV": -7.5, "upper_mark_eV": -2.0}}, "states_at_the_fermi_level_per_eV_per_atom": 0.53, "mean_states_per_eV_per_atom_in_ranges_from_the_fermi_level": {"−1.5 to 0 eV": 0.99, "−0.3 to 0 eV": 0.77, "0 to 0.3 eV": 0.37, "0 to 1.5 eV": 0.31}, "shares_at_the_fermi_level_percent": {"Pt 5d": 97, "Tl 6s": 1, "the rest": 1}, "states_at_the_fermi_level_per_eV_per_atom_of_its_element": {"Pt 5d": 0.69, "Tl 6s": 0.023, "Tl 6p": 0.016, "Sn 5s": 0.014, "Sn 5p": 0.019}}, "structure": {"cell": {"a": 4.045, "c": 8.078}, "sites": [["Pt", "1a", 0, 0, 0], ["Pt", "1b", 0, 0, 0.5], ["Pt", "4i", 0, 0.5, 0.2565], ["Tl", "1c", 0.5, 0.5, 0], ["Sn", "1d", 0.5, 0.5, 0.5]], "relaxed_in": "r²SCAN", "starting_structure": "a calculated one from the Alexandria database"}, "ground_state": {"method": "r²SCAN", "program": "our DFT code", "energy_above_hull_meV_per_atom": 7, "magnetic_order": "none"}, "notes_on_the_results": {"notes": ["Within 1.5 eV of the Fermi level the density of states, per eV and atom and averaged over about 0.1 eV, is highest (1.66) at −1.45 eV. It stays above half of that from −2.58 to −0.78 eV, which reaches beyond those 1.5 eV. Within 1.5 eV of the Fermi level it is lowest (0.081) at +0.55 eV."]}, "run_times": {"this_property": ["Our DFT code, r²SCAN single point with density of states (8 atoms, 405 k-points, 2,048-point k-mesh for the density of states): 19 s on 4 vCPUs (AMD EPYC)."]}}